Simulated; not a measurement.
{"reaction": "MnCp2 + H2O → MnCp(OH) + CpH", "what": "Exchange of Cp in bis(cyclopentadienyl)manganese with H2O, in the gas", "ligands": {"Cp": "cyclopentadienyl", "OH": "hydroxo"}, "about": "Each species is calculated as one uncharged molecule in vacuum, in its lowest form found, whatever its form in a real solid, liquid or vapour. Molecules are chosen to fill series, and some have never been made.", "series": ["Exchange of Cp in MCp2 with H2O, in the gas", "Exchange of X in MnX2 with H2O, in the gas", "Exchange of Cp in MnCp2 with a co-reactant, in the gas"], "method": {"program": "The DFT code, in Gaussian basis sets, with all electrons and scalar relativity (X2C).", "structures": "Shapes, conformers and spins were searched with the learned potential OrbMol-v2. The lowest few of each spin were then relaxed in PBE0-D3(BJ), which also gave the harmonic vibrations. That used x2c-TZVPPall on C and H, and the energies' basis on other atoms.", "energies": "Single points on those structures, each with a search for lower electronic states, in x2c-TZVPPall (quadruple zeta from K on) with added diffuse functions, and with no counterpoise correction. Open shells are unrestricted, and so is a singlet where that lowers it. Each species has the spin that is lowest in ωB97M-V, which is the main method. ωB97M(2) is a double hybrid. Its second-order term can fail badly for a partly filled d shell, above all in the first row.", "CCSD(T)": "On restricted Hartree–Fock orbitals, in x2c-TZVPPall, plus MP2's change on going to x2c-QZVPPall with added diffuse functions. Hf to Hg instead have cc-pwCVTZ-PP and cc-pwCVQZ-PP, with core potentials. The valence is correlated, with any shells just under it, and the rest is frozen. It isn't extrapolated to a complete basis.", "thermal_terms": "An ideal gas at 1 bar, of rigid rotors with PBE0-D3(BJ)'s unscaled harmonic vibrations. The entropy of modes under about 100 cm⁻¹ is damped by Grimme's formula. Only one conformer counts, so entropies and free energies of floppy molecules are rough. All the methods share these terms, and the spin–orbit shift.", "charges_and_bond_orders": "Intrinsic charges and spin populations come from the DFT code's own form of intrinsic atomic orbitals, and bond orders are Wiberg–Mayer indices in similar orbitals.", "spin_orbit_coupling": "Only degenerate radicals' first-order lowering is counted, from their PBE0 orbitals, or for a free atom from the DFT code's built-in PBE atom."}, "check_against_measurements": "This reaction counts as unchecked, as the check had too few cases like it. On 30 measured exchange enthalpies (nearly all the mean, per ligand, of replacing all of a centre's halides, methyls or hydrides with HF or water), ωB97M-V is off by a mean of 5 kJ/mol (11%), and passes the marks that were set beforehand.", "check_of_the_search": "Of 139 random reactions that were searched again, with 2.5 times the effort and other random starts, 0 of 263 species and 2 of 32 saddles came out over 4 kJ/mol lower. The largest fall in a barrier was 41 kJ/mol (13%). The reaction enthalpies moved by a mean of 0.1 kJ/mol (0.04%). That leaves out 1 whose repeat hadn't ended.", "doubts": ["Some of these results are doubtful; see the notes after them."], "products_less_reactants": {"enthalpy_at_298_K_kJ_per_mol": {"ωB97M-V": 39.9, "PBE0-D3(BJ)": 36.5, "r²SCAN-D4": 30.0, "ωB97M(2)": 39.8, "CCSD(T)": 37.4}, "agreement": "The 5 values agree on its sign. They span 10 kJ/mol, or 25% of ωB97M-V's.", "its_parts_kJ_per_mol": {"ωB97M-V electronic energy": 43.1, "spin–orbit shift": 0.0, "PBE0-D3(BJ) zero-point energy": 0.0, "heating to 298 K": -3.1}, "PBE0-D3(BJ)_entropy_at_298_K_J_per_mol_K": 29, "ωB97M-V_Gibbs_energy_at_1_bar_kJ_per_mol": {"298 K": 31, "500 K": 24, "700 K": 17}, "D3(BJ)_dispersion's_part_of_PBE0's_value_kJ_per_mol": 9.2}, "barrier": {"path": "One step, in the reactant's spin, in which one molecule of the co-reactant binds to the centre, and passes a hydrogen to the leaving ligand's donor atom. No other mechanism was searched, and one may be faster. Any complex of the two reactants isn't calculated here. Where a Lewis acid meets a base such as NH3 or H2O, the barrier from their complex can be higher by 100 kJ/mol or more.", "search": "It's the lowest found in 24 tries with the learned potential OrbMol-v2, refined in PBE0-D3(BJ). Only the potential's own saddle, which lies close by, was followed downhill to both sides.", "check_against_measurements": "This kind of step is unchecked, as the check had no such case. A check on 9 measured activation energies (of β-hydride elimination from alkyls of B, Al and Ga, and of the decay of SiH4, Si2H6 and GeH4) missed its marks, as only 5 gave a saddle in PBE0. With ωB97M-V added for such saddles, 9 of the same cases give one, and ωB97M-V is off by a mean of 10 kJ/mol (6.3%), and most on Si2H6, whose saddle lies under its products. Its changes between like molecules are 83% off, and too few are clear for a verdict.", "notes": ["In enthalpy the saddle lies below the separate products, so parting those takes more than this barrier."], "from_the_separate_reactants_to_the_saddle_without_tunnelling": {"enthalpy_at_298_K_kJ_per_mol": {"ωB97M-V": 35.7, "PBE0-D3(BJ)": 23.2, "r²SCAN-D4": 11.8, "ωB97M(2)": 39.1, "CCSD(T)": 37.2}, "agreement": "The 5 values agree on its sign. They span 27 kJ/mol, or 77% of ωB97M-V's.", "its_parts_kJ_per_mol": {"ωB97M-V electronic energy": 46.9, "spin–orbit shift": 0.0, "PBE0-D3(BJ) zero-point energy": -6.3, "heating to 298 K": -5.0}, "PBE0-D3(BJ)_entropy_at_298_K_J_per_mol_K": -157, "ωB97M-V_Gibbs_energy_at_1_bar_kJ_per_mol": {"298 K": 83, "500 K": 115, "700 K": 146}, "D3(BJ)_dispersion's_part_of_PBE0's_value_kJ_per_mol": -12.0}, "saddle_in_PBE0-D3(BJ)": {"imaginary_wavenumber_cm⁻¹": 893, "breaking": [{"bond": "O–H", "length_Å": 1.378, "order": 0.31}, {"bond": "Mn–C", "length_Å": 3.2, "order": 0.0}], "forming": [{"bond": "C–H", "length_Å": 1.292, "order": 0.49}, {"bond": "Mn–O", "length_Å": 1.971, "order": 0.41}], "moving_hydrogen's_intrinsic_charge_e": 0.3, "centre's_intrinsic_charge_e": 1.43, "atoms_Å": "Mn 0.000 0.000 0.000; C -1.179 -0.046 2.131; C -1.878 -0.894 1.249; C -1.010 -1.948 0.874; C 0.225 -1.755 1.539; C 0.125 -0.570 2.306; H -1.566 0.853 2.588; H -2.893 -0.757 0.907; H -1.259 -2.776 0.225; H 1.087 -2.402 1.479; H 0.896 -0.158 2.939; C 1.757 1.237 -2.371; C 2.577 1.207 -1.177; C 2.541 -0.059 -0.648; C 1.781 -0.903 -1.544; C 1.365 -0.137 -2.609; H 1.908 1.950 -3.174; H 3.059 2.067 -0.734; H 3.020 -0.385 0.264; H 1.622 -1.966 -1.423; H 0.770 -0.476 -3.444; O -0.499 1.592 -1.048; H 0.648 1.594 -1.813; H -0.656 2.432 -0.617"}}, "repeat_with_ωB97M-V's_structures": {"reaction": {"enthalpy_at_298_K_kJ_per_mol": {"ωB97M-V": 41.9, "PBE0-D3(BJ)": 33.7, "r²SCAN-D4": 33.0, "ωB97M(2)": 42.6}, "change_from_the_first_kJ_per_mol": {"ωB97M-V electronic energy": -0.2, "zero-point energy": 2.3}}, "barrier": {"enthalpy_at_298_K_kJ_per_mol": {"ωB97M-V": 37.1, "PBE0-D3(BJ)": 19.2, "r²SCAN-D4": 13.2, "ωB97M(2)": 41.0}, "change_from_the_first_kJ_per_mol": {"ωB97M-V electronic energy": 0.0, "zero-point energy": 1.7}}}, "rates": {"method": "Transition-state theory for this one path, with no tunnelling or recrossing, for a free precursor molecule in 100 Pa of the co-reactant. It's capped where the step or its reverse would outrun the collisions of hard spheres 5 Å across. Where the two bind by over about 90 kJ/mol, most of the precursor can be held as their complex, and reacts more slowly than this. It's the forward rate alone, in the high-pressure limit, so a small molecule at a reactor's pressure can be far slower, and a surface far faster. The rates aren't checked against measurements, and an error of 10 kJ/mol changes one 8-fold at 300 °C. The methods share their entropies, whose error can be tenfold too, and isn't in the spread.", "200 °C": {"log10_of_the_rate_per_s": {"ωB97M-V": -2.2, "PBE0-D3(BJ)": -0.8, "r²SCAN-D4": 0.4, "ωB97M(2)": -2.6, "CCSD(T)": -2.4}, "spread_across_methods_in_powers_of_ten": 3.0, "in_ωB97M-V": {"set_by": "the saddle", "ΔH_kJ_per_mol": 36, "log10_of_the_prefactor_of_exp(−ΔH/RT)_per_s": 1.8}}, "300 °C": {"log10_of_the_rate_per_s": {"ωB97M-V": -1.4, "PBE0-D3(BJ)": -0.3, "r²SCAN-D4": 0.8, "ωB97M(2)": -1.7, "CCSD(T)": -1.5}, "spread_across_methods_in_powers_of_ten": 2.5, "in_ωB97M-V": {"set_by": "the saddle", "ΔH_kJ_per_mol": 37, "log10_of_the_prefactor_of_exp(−ΔH/RT)_per_s": 2.0}}, "400 °C": {"log10_of_the_rate_per_s": {"ωB97M-V": -0.8, "PBE0-D3(BJ)": 0.1, "r²SCAN-D4": 1.0, "ωB97M(2)": -1.1, "CCSD(T)": -1.0}, "spread_across_methods_in_powers_of_ten": 2.1, "in_ωB97M-V": {"set_by": "the saddle", "ΔH_kJ_per_mol": 38, "log10_of_the_prefactor_of_exp(−ΔH/RT)_per_s": 2.1}}}, "species": [{"species": "MnCp2", "name": "bis(cyclopentadienyl)manganese", "formula": "C10H10Mn", "spin": "sextet", "⟨S²⟩_in_ωB97M-V": 8.754, "spins_tried": ["doublet", "quartet", "sextet"], "electronic_energies_of_other_low_spins_over_this_one_kJ_per_mol": {"doublet": {"ωB97M-V": 0.1, "PBE0-D3(BJ)": 27.9, "r²SCAN-D4": -23.6, "ωB97M(2)": -104.0}}, "starts_relaxed": {"by the learned potential": 74, "by DFT, until clearly higher": 3}, "in_PBE0-D3(BJ)": {"bonds_to_the_centre": [{"ligand": "Cp", "count": 2, "binds": "by 5 of its 5 possible donor atoms", "distances_Å": {"Mn–C": [2.363, 2.364, 2.395, 2.397, 2.416]}, "sum_of_those_bonds'_orders": 0.63, "ligand's_intrinsic_charge_e": -0.72}], "angles_degrees": {"Cp–Mn–Cp": [172]}, "centre's_charge_e": {"intrinsic": 1.45, "Bader": 1.27}, "centre's_intrinsic_spin_population": 4.66, "dipole_moment_D": 0.3, "highest_filled_level_eV": -5.21, "orbital_gap_eV": 4.19, "zero_point_energy_kJ_per_mol": 437.1, "entropy_at_298_K_J_per_mol_K": 447, "strongest_harmonic_infrared_bands_[cm⁻¹,km/mol]": [[342, 86], [764, 5], [784, 417], [1032, 81], [3248, 11]], "atoms_Å": "Mn 0.000 0.000 0.000; C -1.564 0.811 1.625; C -2.177 -0.233 0.891; C -1.474 -1.431 1.167; C -0.428 -1.125 2.071; C -0.485 0.260 2.353; H -1.874 1.846 1.634; H -3.043 -0.137 0.252; H -1.710 -2.410 0.776; H 0.281 -1.828 2.481; H 0.178 0.800 3.011; C 1.031 1.647 -1.405; C 2.067 1.089 -0.621; C 2.179 -0.281 -0.954; C 1.210 -0.571 -1.945; C 0.500 0.623 -2.224; H 0.708 2.678 -1.390; H 2.670 1.617 0.102; H 2.886 -0.981 -0.535; H 1.057 -1.527 -2.423; H -0.290 0.736 -2.951"}}, {"species": "H2O", "name": "water", "formula": "H2O", "smiles": "O", "spin": "singlet"}, {"species": "MnCp(OH)", "name": "(cyclopentadienyl)(hydroxo)manganese", "formula": "C5H6MnO", "spin": "sextet", "⟨S²⟩_in_ωB97M-V": 8.758, "spins_tried": ["doublet", "quartet", "sextet"], "starts_relaxed": {"by the learned potential": 46, "by DFT, until clearly higher": 3}, "in_PBE0-D3(BJ)": {"bonds_to_the_centre": [{"ligand": "Cp", "count": 1, "binds": "by 5 of its 5 possible donor atoms", "distances_Å": {"Mn–C": [2.336, 2.342, 2.351, 2.357, 2.362]}, "sum_of_those_bonds'_orders": 0.63, "ligand's_intrinsic_charge_e": -0.74}, {"ligand": "OH", "count": 1, "distances_Å": {"Mn–O": 1.841}, "bond_order": 0.67, "relaxed_force_constant_N_per_m": 294, "ligand's_intrinsic_charge_e": -0.64}], "angles_degrees": {"Cp–Mn–O": [172]}, "centre's_charge_e": {"intrinsic": 1.38, "Bader": 1.32}, "centre's_intrinsic_spin_population": 4.75, "dipole_moment_D": 1.68, "highest_filled_level_eV": -6.0, "orbital_gap_eV": 4.64, "zero_point_energy_kJ_per_mol": 250.0, "entropy_at_298_K_J_per_mol_K": 392, "strongest_harmonic_infrared_bands_[cm⁻¹,km/mol]": [[560, 168], [657, 91], [800, 193], [1032, 45], [3956, 63]], "atoms_Å": "Mn 0.000 0.000 0.000; C 1.911 -1.262 0.489; C 1.534 -0.571 1.667; C 0.272 -1.066 2.078; C -0.131 -2.058 1.152; C 0.882 -2.179 0.171; H 2.832 -1.126 -0.059; H 2.119 0.179 2.178; H -0.279 -0.752 2.952; H -1.045 -2.630 1.194; H 0.876 -2.861 -0.666; O -0.984 1.111 -1.089; H -0.816 2.043 -1.211"}}, {"species": "CpH", "name": "cyclopentadiene", "formula": "C5H6", "smiles": "C1=CCC=C1", "spin": "singlet"}], "notes_on_the_results": {"doubts": ["The methods disagree on the spin of MnCp2: the doublet is lower in r²SCAN-D4 and ωB97M(2). Every value is for the sextet."]}, "run_times": ["search over shapes, conformers and spins, with the learned potential OrbMol-v2, 4 runs (3 to 21 atoms): 13 to 228 s each on 4 vCPUs (AMD EPYC, Intel Xeon).", "PBE0-D3(BJ) relaxations and vibrations, in the DFT code, 2 runs (13 to 21 atoms): 414 to 1,432 s each on 8 vCPUs (AMD EPYC).", "single points in four functionals, with PBE0's charges and bond orders, in the DFT code, 6 runs (13 to 21 atoms): 87 to 796 s each on 8 vCPUs (AMD EPYC, Intel Xeon).", "PBE0-D3(BJ) relaxations and vibrations, in the DFT code, 2 runs (3 to 11 atoms): 7 to 23 s each on 4 vCPUs (AMD EPYC).", "single points in four functionals, with PBE0's charges and bond orders, in the DFT code, 4 runs (3 to 11 atoms): 9 to 46 s each on 4 vCPUs (AMD EPYC).", "CCSD(T) in a triple-zeta basis, and MP2 in a quadruple-zeta one, in the DFT code, 2 runs (21 to 24 atoms): 76 to 96 s each on one H200.", "CCSD(T) in a triple-zeta basis, and MP2 in a quadruple-zeta one, in the DFT code (3 atoms): 3 s on 4 vCPUs (AMD EPYC).", "CCSD(T) in a triple-zeta basis, and MP2 in a quadruple-zeta one, in the DFT code (13 atoms): 646 s on 16 vCPUs (AMD EPYC).", "CCSD(T) in a triple-zeta basis, and MP2 in a quadruple-zeta one, in the DFT code (11 atoms): 24 s on 8 vCPUs (AMD EPYC).", "search for the saddle point, with the learned potential OrbMol-v2 (24 atoms): 493 s on 4 vCPUs (AMD EPYC).", "PBE0-D3(BJ) saddle search and vibrations, in the DFT code (24 atoms): 212 s on 16 vCPUs (AMD EPYC).", "single points in four functionals, with PBE0's charges and bond orders, in the DFT code, 2 runs (24 atoms): 116 to 235 s each on 16 vCPUs (AMD EPYC, Intel Xeon).", "ωB97M-V relaxation and vibrations, in the DFT code (21 atoms): 702 s on 16 vCPUs (Intel Xeon).", "ωB97M-V relaxation and vibrations, in the DFT code (3 atoms): 12 s on 4 vCPUs (AMD EPYC).", "ωB97M-V relaxation and vibrations, in the DFT code, 2 runs (11 to 13 atoms): 163 to 245 s each on 8 vCPUs (AMD EPYC).", "ωB97M-V saddle search, relaxations and vibrations, in the DFT code (24 atoms): 1,552 s on 16 vCPUs (Intel Xeon)."]}